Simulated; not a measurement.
{"formula": "NbP", "space_group": "I4_1md", "property": "dilute substitutional solute", "of": {"solute": "Pd"}, "method": {"name": "r²SCAN supercell, relaxed in a fixed cell and corrected for its strain", "program": "dft", "known_error": "In pure non-magnetic metals, plain r²SCAN missed 22 measured heats of solution by 0.13 eV on average and up to 0.5, 32 changes of volume by 0.6 Å³ and up to 3.8, with transition metals' the worst, and 18 bindings with a vacancy by 0.07 eV and up to 0.2, and all three heats at saturation were 0.3 to 0.7 eV too high; no compound was checked."}, "notes": ["One atom of Pd took the place of one of Nb or P in a supercell of 48 atoms that repeats every 9.4 Å, and the atoms were relaxed in the fixed cell. Each of two unlike sites was calculated.", "No site between the atoms was calculated. Each relaxation kept its starting symmetry, so a lower form with less would have been missed. Zero-point motion and the entropy of vibrations are left out."], "caution": "Some of these results are doubtful; see the notes after them.", "structure": {"cell": {"a": 3.34, "c": 11.449}, "sites": [["Nb", "4a", 0, 0, 0], ["P", "4a", 0, 0, 0.4171]], "relaxed_in": "r²SCAN", "starting_structure": "a calculated one from the Materials Project"}, "values": {"replaces": "Nb", "heat_of_solution_from_its_element_eV": 0.96, "chemical_potential_of_the_replaced_atom_for_that_heat_from_its_element_eV": -2.11, "heat_of_solution_at_saturation_eV": 1.87, "change_of_volume_Å3_per_solute_atom": 0.3}, "ground_state": {"method": "r²SCAN", "program": "dft", "energy_above_hull_meV_per_atom": 0, "magnetic_order": "none"}, "notes_on_the_results": {"notes": ["Its heat of solution on Nb is 0.96 eV, counted from fcc Pd (space group Fm-3m, ferromagnetic in r²SCAN, unlike the real metal; the moments lower it by about 10 meV per atom). That is for the growth of the host that favours the solute most, with a chemical potential, counted from the element at 0 K, of −2.11 eV for Nb, in equilibrium with solid NbP₂ from the Materials Project. It would be 2.52 eV on P, in the growth that favours each. At saturation the heat on Nb is 1.87 eV, with chemical potentials, counted from the elements at 0 K, of −0.52 eV for Pd and −1.73 eV for Nb, in equilibrium with solid Pd₃P from the Materials Project and solid PdP₂ from the Materials Project. The higher that is, the less dissolves.", "Relaxing moves the nearest atoms: 6 P by 0.05 Å outwards on average. By the cell's stress and the host's bulk modulus, each atom of Pd would swell the crystal by 0.3 Å³, or 2% of a mean atom's volume. The Pd has next to no moment.", "Only the neutral solute was calculated. The host's bands only touch or overlap slightly, so the real crystal may have a gap, and a charged solute may then cost less.", "The remaining notes are on the crystal's structure and ground state.", "The ground state's bands, in r²SCAN, touch or overlap only slightly, and that functional can close a real gap."]}, "run_times": {"this_property": ["Choice of a supercell: 3 s on 16 vCPUs (AMD EPYC).", "r²SCAN single point, 7 runs: from 11 s (4 atoms, 2,304 k-points) to 2.0 min (48 atoms, 192 k-points) on 16 vCPUs (AMD EPYC), summing to 5.8 min.", "r²SCAN relaxation in a fixed cell, 4 runs (48 atoms, 3×3×3 k-mesh): from 26 s (4 steps) to 35 s (5 steps) on 16 vCPUs (AMD EPYC), summing to 2.1 min.", "Together these used 2.1 vCPU-hours.", "Its runs, timed or not, include those on the perfect crystal, but not any shared ones behind its elements' energies and its competing phases."]}}